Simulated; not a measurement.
{"material": "amorphous In₄₄Zn₃₇Si₁₉ oxide", "family": "amorphous oxide semiconductors", "design": {"base": "In", "second": "Zn", "second_percent": 37, "third": "Si", "third_percent": 19, "fourth": null, "fourth_percent": 0}, "nominal_atomic_percent": {"In": 18.26, "O": 58.51, "Si": 7.88, "Zn": 15.35}, "method": "One cell of this glass, which learned potentials quenched from the melt and DFT then relaxed. One cell's values scatter about the glass's. Springs kept the hot anions from pairing. So fast a quench leaves more disorder than a real glass has, and the composition may really crystallise or unmix. VASP then calculated the cells in r²SCAN+rVV10 at one k-point, without spin. A cell counts as relaxed if no force is over 0.15 eV/Å. A learned potential proposes how the ions follow a strain or a field, and directions in which it slides are pinned. That can leave one cell's modulus a fifth too high. The moduli are Voigt's averages, an upper bound. Neighbours are counted within 1.32 times the cation's usual distance to its three nearest anions, and their means are over the cations. The mean bond length averages each kind of bond's median. The formation energy is from the elements' crystals and molecules, whose runs had their own cutoff and k-meshes, with no correction. The electrons' responses are plain r²SCAN's. The spectrum is of independent electrons on a finer mesh, with the empty bands raised by HSE06's shift. Tauc's line is fitted where α is 30,000 to 200,000 per cm, and no gap is given where it ends well below the cells' lowest transitions. The index is at 633 nm, from ε∞ in a finite field, with that spectrum's dispersion.", "check_against_measurements": {"summary": "Against measurements on dense films and bulk glasses of oxides and oxynitrides, this method's mean error, and its root-mean-square error in a change, were: density 1% low and 5% (45 cases); Young's modulus 18% low and 21% (29 cases); index 1% high and 3% (34 cases); dielectric constant κ 3% low and 37% (76 cases); Tauc gap 13% low and 23% (31 cases, and 1 with no value). Over amorphous materials of all sorts, they were 1% high and 2% for 50 bond lengths, and 1% high and 13% for 53 coordination numbers. No formation energy or thermal conductivity was compared.", "properties": {"density": {"bar": "met", "least_change_taken_as_resolved": "12%"}, "Young's modulus": {"bar": "missed, with an error in a change of 21% (23% among films), against a bar of 11% and 64% for predicting no change", "least_change_taken_as_resolved": "26%"}, "refractive index": {"bar": "missed, with an error in a change of 4.1% among films, against a bar of 3.5% and 19% for predicting no change", "least_change_taken_as_resolved": "7%"}, "dielectric constant κ": {"bar": "missed, with an error in a change of 37% (45% among films), against a bar of 15% and 90% for predicting no change", "least_change_taken_as_resolved": "57%"}, "mean bond length": {"bar": "missed, with an error in a change of 2.7% among films, against a bar of 2% and 22% for predicting no change", "least_change_taken_as_resolved": "4%"}, "mean coordination number": {"bar": "missed, with an error in a change of 13% (15% among films), against a bar of 10% and 69% for predicting no change", "least_change_taken_as_resolved": "17%"}}}, "atoms_in_the_cell": {"In": 18, "O": 56, "Si": 7, "Zn": 15}, "density_g_per_cm3": 5.623, "youngs_modulus_gpa": 90.979, "mean_coordination": 4.8, "mean_bond_length_angstrom": 2.032, "formation_energy_ev_per_atom": -1.957, "bulk_modulus_gpa": 98.653, "shear_modulus_gpa": 33.789, "failures": [], "structure_from_the_learned_potential": {"cubic_cell_side_angstrom": 10.718, "positions_angstrom": {"In": [[4.517, 10.428, 6.285], [9.726, 3.552, 7.509], [4.496, 5.074, 3.06], [6.488, 8.257, 6.657], [8.249, 0.259, 6.839], [2.862, 9.755, 1.141], [4.305, 1.836, 0.872], [3.755, 3.26, 5.93], [10.056, 4.094, 0.035], [9.858, 1.493, 4.32], [10.668, 6.67, 8.519], [3.062, 8.821, 8.737], [4.483, 6.013, 7.96], [7.341, 6.852, 2.637], [5.385, 7.32, 0.118], [1.502, 5.282, 5.479], [7.115, 9.933, 3.06], [5.835, 2.134, 3.947]], "O": [[8.495, 7.818, 0.894], [5.752, 5.104, 9.473], [6.017, 8.482, 2.062], [0.47, 5.954, 10.495], [6.437, 6.255, 7.005], [6.026, 5.795, 1.412], [5.332, 2.987, 7.462], [0.375, 2.744, 1.424], [7.78, 4.021, 6.718], [7.61, 10.059, 10.291], [0.804, 7.701, 2.179], [5.619, 6.565, 4.089], [3.806, 0.527, 2.31], [5.795, 9.449, 4.872], [3.973, 0.025, 8.253], [7.849, 1.954, 8.194], [1.238, 0.224, 1.602], [4.4, 8.122, 7.228], [4.47, 9.24, 10.509], [0.367, 3.04, 9.098], [9.491, 0.841, 2.343], [1.113, 0.481, 8.494], [3.605, 6.818, 9.72], [1.187, 1.684, 4.347], [1.413, 7.892, 7.675], [9.981, 1.581, 6.457], [7.024, 7.655, 9.44], [9.992, 0.802, 10.541], [8.458, 8.373, 3.623], [2.491, 10.205, 5.648], [9.608, 8.493, 9.303], [1.995, 7.054, 4.586], [8.58, 8.694, 6.364], [8.534, 10.61, 4.7], [9.35, 5.166, 1.868], [8.077, 3.109, 0.262], [8.648, 3.124, 3.572], [4.183, 1.42, 5.008], [1.702, 8.816, 10.383], [5.47, 3.98, 4.721], [0.042, 5.265, 6.897], [6.49, 10.156, 7.563], [3.185, 5.064, 6.735], [6.649, 1.071, 2.444], [2.779, 4.107, 4.1], [6.928, 1.692, 5.787], [2.96, 6.275, 2.099], [8.29, 5.661, 4.146], [3.061, 8.736, 2.998], [5.72, 1.509, 10.146], [2.815, 2.163, 9.952], [0.04, 9.249, 4.898], [9.149, 5.1, 9.028], [5.134, 3.374, 1.931], [0.082, 4.515, 4.029], [2.282, 2.378, 7.327]], "Si": [[6.882, 2.713, 7.057], [10.695, 1.108, 1.256], [1.626, 2.011, 8.813], [8.206, 8.545, 10.171], [9.205, 9.065, 4.89], [2.111, 7.386, 3.004], [9.306, 4.63, 3.424]], "Zn": [[4.801, 8.251, 3.677], [6.789, 5.279, 5.36], [6.343, 4.154, 0.341], [1.512, 8.535, 5.877], [0.206, 9.952, 9.699], [10.141, 6.935, 1.215], [7.388, 5.675, 8.65], [2.131, 6.775, 0.247], [8.109, 2.203, 1.919], [1.269, 0.844, 6.416], [5.758, 10.299, 9.449], [4.391, 1.876, 8.716], [2.646, 0.456, 3.876], [7.979, 1.29, 10.082], [1.353, 3.236, 3.106]]}}, "structure_relaxed_by_dft": {"cubic_cell_side_angstrom": 10.693, "positions_angstrom": {"In": [[4.539, 10.404, 6.273], [9.718, 3.541, 7.502], [4.496, 5.064, 3.048], [6.477, 8.217, 6.573], [8.257, 0.23, 6.823], [2.794, 9.722, 1.145], [4.359, 1.776, 0.897], [3.748, 3.251, 5.908], [10.002, 4.109, 0.044], [9.83, 1.482, 4.308], [10.616, 6.676, 8.497], [3.044, 8.826, 8.722], [4.477, 6.003, 7.95], [7.343, 6.816, 2.627], [5.354, 7.367, 0.172], [1.495, 5.251, 5.469], [7.186, 9.919, 2.966], [5.857, 2.117, 3.955]], "O": [[8.471, 7.774, 0.875], [5.716, 5.029, 9.419], [6.027, 8.47, 2.039], [0.461, 5.941, 10.48], [6.424, 6.235, 6.999], [5.992, 5.792, 1.408], [5.337, 2.981, 7.417], [0.313, 2.743, 1.431], [7.798, 4.001, 6.681], [7.559, 10.027, 10.309], [0.769, 7.707, 2.244], [5.618, 6.57, 4.079], [3.751, 0.505, 2.308], [5.816, 9.449, 4.834], [3.998, 0.045, 8.238], [7.846, 1.942, 8.171], [1.178, 0.226, 1.513], [4.39, 8.117, 7.205], [4.427, 9.273, 10.509], [0.372, 3.044, 9.097], [9.411, 0.82, 2.329], [1.146, 0.475, 8.52], [3.627, 6.827, 9.706], [1.18, 1.657, 4.314], [1.404, 7.881, 7.674], [9.978, 1.55, 6.451], [6.962, 7.63, 9.432], [9.893, 0.823, 10.484], [8.504, 8.35, 3.55], [2.509, 10.176, 5.672], [9.548, 8.484, 9.251], [2.021, 7.022, 4.595], [8.579, 8.599, 6.31], [8.52, 10.56, 4.686], [9.297, 5.173, 1.89], [8.043, 3.141, 0.259], [8.585, 3.113, 3.581], [4.192, 1.412, 5.001], [1.664, 8.754, 10.364], [5.466, 3.971, 4.7], [0.044, 5.264, 6.89], [6.52, 10.089, 7.542], [3.181, 5.055, 6.717], [6.592, 1.068, 2.394], [2.776, 4.096, 4.069], [6.935, 1.664, 5.771], [2.952, 6.276, 2.09], [8.281, 5.667, 4.18], [3.05, 8.727, 3.004], [5.746, 1.51, 10.117], [2.847, 2.19, 9.937], [0.074, 9.256, 4.896], [9.121, 5.104, 9.008], [5.124, 3.364, 1.921], [0.069, 4.462, 4.043], [2.263, 2.386, 7.302]], "Si": [[6.891, 2.702, 7.034], [10.603, 1.115, 1.225], [1.643, 2.022, 8.811], [8.157, 8.521, 10.143], [9.214, 9.019, 4.855], [2.104, 7.375, 3.016], [9.268, 4.618, 3.445]], "Zn": [[4.807, 8.267, 3.649], [6.774, 5.262, 5.364], [6.294, 4.148, 0.334], [1.538, 8.504, 5.871], [0.18, 9.933, 9.7], [10.137, 6.944, 1.218], [7.356, 5.667, 8.656], [2.149, 6.704, 0.23], [8.054, 2.229, 1.904], [1.26, 0.822, 6.415], [5.738, 10.269, 9.399], [4.406, 1.912, 8.7], [2.662, 0.442, 3.907], [7.902, 1.306, 10.055], [1.356, 3.209, 3.082]]}}, "run_times": ["melt and quench on the learned potential PET-MAD-S 1.6 (with VASP's single points, to correct its pressure), 6 runs (96 to 101 atoms): 1,973 to 4,972 s each on 16 vCPUs (AMD EPYC, Intel Xeon).", "r²SCAN+rVV10 relaxation in VASP, 6 runs (96 to 101 atoms): 966 to 2,571 s each on 16 vCPUs (AMD EPYC, Intel Xeon).", "r²SCAN response to a field in VASP, 4 runs (99 to 101 atoms): 1,701 to 8,334 s each on 16 vCPUs (AMD EPYC, Intel Xeon).", "r²SCAN+rVV10 force constants in VASP, 4 runs (99 to 101 atoms): 1,390 to 2,018 s each on 16 vCPUs (AMD EPYC, Intel Xeon).", "r²SCAN+rVV10 elastic constants in VASP, 6 runs (96 to 101 atoms): 2,337 to 3,785 s each on 16 vCPUs (AMD EPYC, Intel Xeon).", "HSE06 levels in VASP, 4 runs (99 to 101 atoms): 174 to 375 s each on 16 vCPUs (AMD EPYC, Intel Xeon).", "r²SCAN optical spectrum in VASP, 4 runs (99 to 101 atoms): 1,555 to 2,289 s each on 16 vCPUs (AMD EPYC, Intel Xeon)."]}